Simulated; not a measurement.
{"formula": "BaNi4O8", "space_group": "R-3m", "property": "relaxed structure and formation energy", "method": {"name": "r²SCAN+U (U = 2.4 eV on Ni)", "program": "dft", "known_error": "On oxides and halides with a U in our tests, it missed measured formation enthalpies by 0.03 eV per atom and volumes by 1% on average. Its competing phases and elements may have used one too. Put on one zero, their energies agreed within 0.13 meV per atom in nine of ten, but about one magnetic run in fifty ended in another state."}, "notes": ["A learned potential took the relaxation's first steps, and DFT finished it. No distortion of lower symmetry was looked for, except any that an order of spins or orbitals brings, so the crystal may be unstable against one.", "The hull is built from a list of measured and predicted phases of these elements, in the same method. Most of those were relaxed by a learned potential and then loosely by DFT, which in a few left the potential's cell as it was.", "The energies of the metals with a U, and of O₂, F₂ and Cl₂, each have a shift that is fitted to measured formation enthalpies.", "A label such as Ni1 counts that element's sites, in the structure's order.", "The formation energy is relative to bcc Ba, Ni's fitted energy and O₂'s fitted energy.", "Its gap is called direct or indirect in the zone of the magnetic cell, which is twice as large as the crystal's primitive cell and folds its bands.", "In our tests on oxides of divalent Mn or Ni, the gap in r²SCAN with a U was mostly too narrow, by up to 1.8 eV.", "r²SCAN+U can choose the wrong magnetic order, or give one to a crystal that really has none."], "caution": "Some of these results are doubtful; see the notes after them.", "structure": {"cell": {"a": 5.674, "c": 19.099}, "sites": [["Ba", "3a", 0, 0, 0], ["Ni", "3b", 0, 0, 0.5], ["Ni", "9d", 0.5, 0, 0.5], ["O", "6c", 0, 0, 0.2168], ["O", "18h", 0.1565, 0.8435, 0.1151]], "relaxed_in": "r²SCAN+U (U = 2.4 eV on Ni)", "before_relaxation": {"source": "a calculated one from the Materials Project", "space_group": "R-3m", "cell": {"a": 5.735, "c": 19.203}, "sites": [["Ba", "3a", 0, 0, 0], ["Ni", "3b", 0, 0, 0.5], ["Ni", "9d", 0.5, 0, 0.5], ["O", "6c", 0, 0, 0.217], ["O", "18h", 0.1564, 0.8436, 0.1148]]}}, "values": {"formation_energy_eV_per_atom": -1.25, "energy_above_hull_meV_per_atom": 48, "band_gap_eV": 0.47, "gap_is_direct": false, "least_direct_gap_eV": 0.48, "density_g_per_cm3": 4.68, "volume_Å3_per_atom": 13.65, "magnetic_order": "antiferromagnetic", "kind_of_order_is_decided_in_this_method": true, "net_moment_μB_per_formula_unit": 0.0, "dimensions_of_bonding": 3, "is_polar": false, "nearest_neighbours_Å": {"Ni–O": 1.87, "Ba–O": 2.68}, "neighbours": {"Ba": "6 O at 2.68 Å", "Ni1": "6 O at 2.00 Å [NiO₆ octahedron, angles 82 to 98°]", "Ni2": "6 O (4 at 1.87 and 2 at 1.90 Å) [NiO₆ octahedron, angles 82 to 98°]", "O1": "3 Ni at 1.90 Å", "O2": "3 Ni (2 at 1.87 and 1 at 2.00 Å) and 1 Ba at 2.68 Å"}, "shortest_distances_of_other_pairs_Å": {"Ni–Ni": 2.84, "Ba–Ni": 3.58}, "lowest_mixture_of_other_formulas": [{"formula": "Ni7O8", "space_group": "Fm-3m", "share_of_atoms": 0.494, "formation_energy_eV_per_atom": -1.166, "structure_is_from": "our own calculations"}, {"formula": "BaNiO3", "space_group": "P6_3/mmc", "share_of_atoms": 0.385, "formation_energy_eV_per_atom": -1.875, "structure_is_from": "the Materials Project"}, {"formula": "O2", "share_of_atoms": 0.121}], "energy_above_that_mixture_meV_per_atom": 48}, "notes_on_the_results": {"notes": ["Through its 6 O, Ba shares edges with 6 Ni, and corners with 6 Ni. Through its 6 O, Ni1 shares edges with 6 Ni, and corners with 6 Ba. Through its 6 O, Ni2 shares edges with 2 Ba and 6 Ni.", "Another structure of this formula, one built by analogy with a form of CaNi₄O₈, in space group I4/m, lies 60 meV per atom above the crystal.", "The relaxed crystal is itself among the listed phases, one from the Materials Project, and the Materials Project or the COD lists a sample in its space group.", "Occupations of the d shells' natural orbitals, out of 1 for each spin, with U = 2.4 eV on Ni: Ni1, majority 0.99 × 5 and minority 0.98 × 2, 0.97, 0.18 × 2; Ni2, majority 1.00, 0.99 × 2, 0.54, 0.53 and minority 1.00, 0.99 × 2, 0.54, 0.52.", "The electrons with a U may settle in several states, and this is the lowest that a search found in this cell."]}, "run_times": {"relaxation_and_ground_state": ["r²SCAN+U single point, 17 runs: from 7 s (13 atoms, 4×4×4 k-mesh, spin-polarised) to 84 s (26 atoms, 128 k-points, spin-polarised) on 4 vCPUs, summing to 7.9 min.", "r²SCAN+U single point (26 atoms, 64 k-points, spin-polarised, light settings): 16 s on 16 vCPUs (AMD EPYC).", "r²SCAN+U search for the lowest filling of the orbitals, 3 runs (spin-polarised, light settings): from 14 s to 58 s (both of those: 13 atoms, 16 k-points) on 4 vCPUs (Intel Xeon 6975P-C), summing to 1.7 min.", "r²SCAN+U relaxation (13 atoms, 100 k-points, spin-polarised, 6 steps): 27 s on 4 vCPUs (Intel Xeon 6975P-C).", "r²SCAN+U single point (13 atoms, 4×4×4 k-mesh, spin-polarised): 3.0 min on 4 vCPUs (Intel Xeon 6975P-C).", "r²SCAN+U single point with band energies, 3 runs (26 atoms, 128 k-points, spin-polarised): from 29 s (bands at 37 k-points) to 51 s (bands at 112 k-points) on 16 vCPUs (AMD EPYC), summing to 1.9 min.", "Together these used 87 vCPU-minutes."]}}